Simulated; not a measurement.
{"formula": "CdZnTeSe", "space_group": "Cc", "property": "Seebeck coefficient against doping and temperature", "of": {"carriers": "holes"}, "method": {"name": "Boltzmann equation at a constant relaxation time, on r²SCAN's bands with spin–orbit coupling and without rVV10", "program": "The DFT code and BoltzTraP2 26.3.1", "known_error": "In our only tests with gaps over 1 eV in r²SCAN, on three oxides and TiCoSb, whose gaps reach 2.2 eV, it fell short of all 14 measured coefficients, typically by a third."}, "notes": ["BoltzTraP2 interpolated the bands from 226 k-points that symmetry leaves distinct, and misses further points near the edges by about 1 meV.", "Each mass is that of one parabolic band with as many holes and the same conductivity or Seebeck coefficient.", "The values without an axis are for grains of all orientations side by side. In so low a symmetry the axes are the conductivity's principal ones, which are found anew at each doping and temperature.", "While one sign of carrier conducts, the coefficient depends on how the relaxation time changes with energy, and not on its length. The second set of values has scattering in proportion to the density of states, which in doped crystals missed measurements by more, nearly always falling short, and sometimes had the wrong sign.", "Doping only moves the Fermi level in the static crystal's bands, which is crude at 10²¹ per cm³. Phonon drag and polarons are left out, and whether the crystal can be so doped or so heated isn't calculated.", "The remaining notes are on the crystal's structure and ground state.", "The gap in r²SCAN+rVV10 is typically 20 to 30% too narrow, by our tests.", "With spin–orbit coupling a gap in r²SCAN+rVV10 is usually too narrow, so it needn't be nearer the real one than the gap without."], "caution": "Some of these results are doubtful; see the notes after them.", "values": {"net_doping_per_cm3": [1e+18, 1e+19, 1e+20, 1e+21], "seebeck_coefficient_microvolt_per_K": {"300 K": [421, 240, 115, 38], "600 K": [564, 369, 196, 74], "900 K": [637, 442, 254, 106]}, "seebeck_coefficient_with_scattering_by_density_of_states_microvolt_per_K": {"300 K": [311, 135, 51, 11], "600 K": [449, 257, 108, 26], "900 K": [507, 335, 160, 43]}, "seebeck_coefficient_by_axis_microvolt_per_K": {"best conducting": {"300 K": [399, 217, 99, 36], "600 K": [539, 345, 179, 72], "900 K": [618, 423, 240, 104]}, "second": {"300 K": [445, 263, 124, 37], "600 K": [579, 384, 204, 72], "900 K": [645, 449, 258, 103]}, "third": {"300 K": [465, 281, 135, 41], "600 K": [595, 399, 216, 80], "900 K": [660, 464, 272, 112]}}, "conductivity_over_relaxation_time_1e18_per_ohm_m_s": {"300 K": [0.055, 0.51, 4.1, 32], "600 K": [0.042, 0.42, 3.8, 31], "900 K": [0.037, 0.37, 3.5, 29]}, "conductivity_over_relaxation_time_by_axis_1e18_per_ohm_m_s": {"best conducting": {"300 K": [0.096, 0.86, 5.6, 36], "600 K": [0.061, 0.59, 5.0, 35], "900 K": [0.048, 0.48, 4.4, 33]}, "second": {"300 K": [0.041, 0.39, 3.7, 31], "600 K": [0.037, 0.37, 3.6, 30], "900 K": [0.034, 0.34, 3.3, 28]}, "third": {"300 K": [0.027, 0.27, 2.9, 28], "600 K": [0.029, 0.29, 3.0, 28], "900 K": [0.029, 0.29, 2.9, 27]}}, "undoped_seebeck_coefficient_microvolt_per_K": {"600 K": -714, "900 K": -476}, "undoped_seebeck_coefficient_with_scattering_by_density_of_states_microvolt_per_K": {"600 K": -992, "900 K": -663}, "undoped_seebeck_coefficient_by_axis_microvolt_per_K": {"best conducting": {"600 K": -593, "900 K": -419}, "second": {"600 K": -754, "900 K": -492}, "third": {"600 K": -814, "900 K": -522}}, "undoped_conductivity_over_relaxation_time_1e18_per_ohm_m_s": {"600 K": 3.1e-05, "900 K": 0.0028}, "undoped_conductivity_over_relaxation_time_by_axis_1e18_per_ohm_m_s": {"best conducting": {"600 K": 3.4e-05, "900 K": 0.003}, "second": {"600 K": 3e-05, "900 K": 0.0027}, "third": {"600 K": 2.9e-05, "900 K": 0.0026}}, "undoped_carriers_of_each_sign_per_cm3": {"600 K": 110000000000000.0, "900 K": 1.1e+16}, "fermi_level_below_the_valence_band_top_eV": {"300 K": [-0.06, 0.01, 0.11, 0.34], "600 K": [-0.19, -0.07, 0.07, 0.32], "900 K": [-0.35, -0.17, 0.02, 0.3]}, "conductivity_mass_in_electron_masses": {"300 K": [0.51, 0.56, 0.69, 0.89], "600 K": [0.67, 0.68, 0.73, 0.92], "900 K": [0.76, 0.76, 0.8, 0.96]}, "seebeck_mass_in_electron_masses": {"300 K": [0.57, 0.63, 0.92, 1.3], "600 K": [0.86, 0.88, 1.0, 1.3], "900 K": [1.0, 1.0, 1.1, 1.3]}, "highest_power_factor_over_relaxation_time_1e10_W_per_m_K2_s": {"300 K": 5.7, "600 K": 18, "900 K": 34}, "doping_at_that_power_factor_per_cm3": {"300 K": 2e+20, "600 K": 4e+20, "900 K": 7e+20}, "seebeck_coefficient_at_that_power_factor_microvolt_per_K": {"300 K": 91, "600 K": 112, "900 K": 126}, "with_a_coefficient_of_at_least_100_microvolt_per_K": {"highest_power_factor_over_relaxation_time_1e10_W_per_m_K2_s": {"300 K": 5.6}, "doping_at_that_power_factor_per_cm3": {"300 K": 1e+20}, "seebeck_coefficient_at_that_power_factor_microvolt_per_K": {"300 K": 100}}, "gap_of_these_bands_eV": 1.18}, "structure": {"cell": {"a": 8.637, "b": 8.634, "c": 7.363, "beta": 125.16}, "sites": [["Cd", "4a", 0, 0.1352, 0], ["Zn", "4a", 0.023, 0.3875, 0.4997], ["Te", "4a", 0.1517, 0.1377, 0.7501], ["Se", "4a", 0.1255, 0.3885, 0.2497]], "relaxed_in": "r²SCAN+rVV10", "starting_structure": "a calculated one from the Open Quantum Materials Database"}, "ground_state": {"method": "r²SCAN+rVV10", "program": "dft", "energy_above_hull_meV_per_atom": 35, "magnetic_order": "none"}, "notes_on_the_results": {"notes": ["The bands have a gap of 1.18 eV, against a gap of 1.34 eV without spin–orbit coupling.", "Within 0.3 eV of their top, the valence bands have maxima at Γ (one valley) and at Γ (one valley, 0.09 eV lower).", "The undoped values hang on the gap, and the coefficient above all on the assumption that electrons and holes have the same relaxation time. At 600 and 900 K they hold only for a perfect crystal, since a real one's defects can outnumber so few carriers. At 600 K the coefficient can be tens of μV/K off, since the sums count no state over 18 kT from the Fermi level. At 300 K the gap is too wide for the sums to give them.", "The highest power factor is sought among the dopings of 10¹⁷ to 10²¹ per cm³ that give the coefficient the carriers' own sign, and leave the Fermi level within 0.5 eV of the gap. At 300 K its coefficient is under 100 μV/K in size, so the carriers' own conduction of heat would leave a poor thermoelectric."]}, "run_times": {"this_property": ["r²SCAN single point, 2 runs (8 atoms): 11 s (45 k-points) and 23 s (180 k-points) on 4 vCPUs (AMD EPYC).", "r²SCAN single point with band energies, 2 runs (8 atoms, 45 k-points): 10 s (bands at 5 k-points) and 28 s (bands at 106 k-points) on 4 vCPUs (AMD EPYC).", "r²SCAN+SOC single point with band energies, 4 runs (8 atoms, 45 k-points): from 19 s (bands at 29 k-points) to 38 s (bands at 93 k-points) on 16 vCPUs (AMD EPYC), summing to 2.0 min.", "BoltzTraP2, band interpolation and Boltzmann transport (8 atoms, 10 bands, 226 irreducible k-points): 16 s on 4 vCPUs (Intel Xeon).", "BoltzTraP2, band interpolation and search for valleys (8 atoms, 10 bands, 226 irreducible k-points): 13 s on 4 vCPUs (Intel Xeon).", "Together these used 38 vCPU-minutes."]}}